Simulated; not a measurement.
{"formula": "Ba2Al3O6F", "space_group": "P-1", "property": "refractive index and optical absorption", "method": {"name": "r²SCAN by independent particles, moved to HSE06's gap, without excitons, local fields, phonons or spin–orbit coupling", "program": "dft", "known_error": "In our tests on 54 crystals with direct gaps over 1.2 eV, it missed the refractive index measured below the gap by 3% on average, while Abbe numbers were about a quarter too high, and absorption near the edge was often only half the measured."}, "notes": ["The onsets share the error of HSE06's gap. In our tests on 19 crystals other than halides to which it gave over 6 eV, HSE06 missed the measured gap, mostly an edge of absorption, by 0.65 eV on average, and was usually too narrow.", "The remaining notes are on the crystal's structure and ground state.", "The gap in r²SCAN is typically 20 to 30% too narrow, by our tests."], "structure": {"cell": {"a": 7.512, "b": 10.818, "c": 10.923, "alpha": 114.02, "beta": 103.08, "gamma": 103.92}, "sites": [["Ba", "2i", 0.1742, 0.4138, 0.368], ["Ba", "2i", 0.1847, 0.347, 0.9568], ["Ba", "2i", 0.232, 0.9895, 0.9988], ["Ba", "2i", 0.246, 0.0494, 0.4159], ["Al", "2i", 0.0403, 0.7541, 0.4609], ["Al", "2i", 0.2814, 0.7064, 0.2434], ["Al", "2i", 0.3366, 0.7213, 0.692], ["Al", "2i", 0.3511, 0.687, 0.9659], ["Al", "2i", 0.3884, 0.0319, 0.7272], ["Al", "2i", 0.4209, 0.4597, 0.7095], ["O", "2i", 0.0877, 0.7318, 0.3046], ["O", "2i", 0.1312, 0.6568, 0.5365], ["O", "2i", 0.1471, 0.9411, 0.5954], ["O", "2i", 0.1967, 0.6527, 0.0574], ["O", "2i", 0.215, 0.3042, 0.5733], ["O", "2i", 0.2511, 0.7314, 0.8334], ["O", "2i", 0.3588, 0.5746, 0.2678], ["O", "2i", 0.4044, 0.532, 0.8802], ["O", "2i", 0.4258, 0.1614, 0.9047], ["O", "2i", 0.448, 0.5915, 0.6506], ["O", "2i", 0.4695, 0.8795, 0.3407], ["O", "2i", 0.4838, 0.9004, 0.7413], ["F", "2i", 0.0303, 0.9502, 0.1569], ["F", "2i", 0.1307, 0.2148, 0.1221]], "relaxed_in": "r²SCAN", "starting_structure": "a guess, made by putting other elements into another crystal's structure, and relaxing or resizing it with learned potentials"}, "values": {"refractive_index_at_long_wavelengths": 1.65, "electronic_permittivity": 2.71, "refractive_index_at_589_nm": 1.66, "birefringence_at_long_wavelengths": 0.007, "birefringence_at_589_nm": 0.008, "abbe_number": 61, "onset_of_direct_absorption_at_1_per_μm_eV": 6.74, "onset_above_band_gap_eV": 0.69, "onset_of_direct_absorption_at_10_per_μm_eV": 7.32, "direct_absorption_at_589_nm_per_μm": 0, "efficiency_of_an_ideal_solar_cell_0.5_μm_thick_by_direct_absorption_percent": 0.0}, "ground_state": {"method": "r²SCAN", "program": "dft", "energy_above_hull_meV_per_atom": 2, "magnetic_order": "none"}, "notes_on_the_results": {"notes": ["Every transition is moved up by 1.05 eV, which makes the least direct gap 6.15 eV, as in HSE06. The band gap in HSE06 is 6.05 eV, and without phonons nothing is absorbed between the two.", "The transition across r²SCAN's least direct gap, at Γ, is weak: its Kane energy 2|p|²/m is 0.04 eV, as a mean over polarisations. The first transition at that point whose mean Kane energy is 1 eV or more lies 0.61 eV higher.", "Direct absorption that is under 1 per μm, but can still matter in a thick piece, begins at the least direct gap of 6.15 eV.", "Some polarisation reaches 1 per μm at 6.69 eV, and at 6.82 eV all of them do, a spread of 0.13 eV. The first polarisation lies at 13° from b and the last at 15° from a, 79° apart.", "Up to 13 eV, the mean ε₂, smoothed by 0.1 eV, has a peak of 3.1 at 10.4 eV."]}, "run_times": {"this_property": ["HSE06 single point with band energies (48 atoms, 12 k-points, bands at 7 k-points): 41 s on 32 vCPUs (AMD EPYC).", "r²SCAN single point with independent-particle optics (48 atoms, 36 k-points, 336 bands, k·p interpolation between the k-points): 95 s on 16 vCPUs (AMD EPYC).", "r²SCAN single point with independent-particle optics (48 atoms, 36 k-points, 1 k-point for the optics, 134 empty bands): 42 s on 16 vCPUs (AMD EPYC).", "Together these used 58 vCPU-minutes."]}}